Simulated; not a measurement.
{"formula": "Ti3TeO8", "space_group": "P1", "property": "dielectric response", "method": {"name": "r²SCAN perturbation theory, at 0 K", "program": "dft", "known_error": "In our tests against measurements, in r²SCAN, electronic permittivities under 5, in transition metals' compounds, were typically 10% off (4 crystals), and static ones under 20 were 4% off (85, mostly measured at room temperature)."}, "notes": ["The indices and the reflectance, at normal incidence, hold well below the gap and above the vibrations, and the polarisability is by Clausius and Mossotti's relation. A single permittivity is a mean over directions, and the single index and the reflectance follow from the mean electronic permittivity. The principal indices are listed lowest first, and the birefringence is their spread.", "Tensors have x along a and y in the plane of a and b, and a Born tensor is that of the atom at its site's listed position, with a row for each direction of the field. An element's sites are numbered in the structure's order.", "The listed frequencies are harmonic, at Γ and transverse, with each degenerate set given once. Stability away from Γ wasn't calculated.", "The static permittivity is for a cell that keeps its shape, so it leaves out any part from a piezoelectric strain.", "The values leave out spin–orbit coupling.", "The remaining notes are on the crystal's structure and ground state.", "In a wide-gap oxide of Ti, V, Nb, Ta, Mo or W, the gap in r²SCAN is typically 0 to 15% below the measured edge of absorption, by our tests."], "structure": {"cell": {"a": 5.385, "b": 5.452, "c": 7.682, "alpha": 84.19, "beta": 85.38, "gamma": 76.59}, "sites": [["Ti", "1a", 0, 0, 0], ["Ti", "1a", 0.1795, 0.4974, 0.7524], ["Ti", "1a", 0.4777, 1.0038, 0.2561], ["Te", "1a", 0.7536, 0.4003, 0.4919], ["O", "1a", 0.0982, 0.1935, 0.8117], ["O", "1a", 0.0973, 0.678, 0.9435], ["O", "1a", 0.1498, 0.0395, 0.1947], ["O", "1a", 0.5214, 0.4858, 0.6837], ["O", "1a", 0.4903, 0.2165, 0.4125], ["O", "1a", 0.6211, 0.6725, 0.3305], ["O", "1a", 0.6591, 0.0794, 0.0567], ["O", "1a", 0.971, 0.624, 0.5826]], "relaxed_in": "r²SCAN", "starting_structure": "a calculated one from the Alexandria database"}, "values": {"static_permittivity": 9.56, "electronic_permittivity": 3.52, "ionic_permittivity": 6.04, "refractive_index": 1.88, "principal_refractive_indices": [1.777, 1.848, 1.998], "birefringence": 0.221, "reflectance_below_the_gap": 0.093, "electronic_polarisability_Å3_per_formula_unit": 23.8, "static_permittivity_tensor": [[10.2, 3.3, 3.2], [3.3, 8.45, 2.54], [3.2, 2.54, 10.0]], "electronic_permittivity_tensor": [[3.62, 0.32, 0.17], [0.32, 3.39, 0.2], [0.17, 0.2, 3.55]], "born_charges_e": [{"site": "Ti1", "mean": 4.69, "tensor": [[4.51, 0.48, 0.7], [0.45, 4.66, -0.43], [-1.02, 1.12, 4.9]]}, {"site": "Ti2", "mean": 4.42, "tensor": [[4.56, 0.09, 0.86], [0.52, 4.15, 1.33], [-0.84, -0.54, 4.54]]}, {"site": "Ti3", "mean": 4.54, "tensor": [[4.71, 0.57, -0.23], [0.01, 4.37, 0.7], [0.84, -0.34, 4.52]]}, {"site": "Te", "mean": 4.71, "tensor": [[5.37, 1.35, 0.07], [1.4, 4.32, -0.07], [2.02, 1.0, 4.44]]}, {"site": "O1", "mean": -2.29, "tensor": [[-1.26, -0.93, 0.52], [-1.34, -3.13, 1.83], [1.04, 1.83, -2.47]]}, {"site": "O2", "mean": -2.43, "tensor": [[-0.64, -0.53, -0.41], [0.16, -4.2, -2.2], [0.22, -2.32, -2.43]]}, {"site": "O3", "mean": -2.47, "tensor": [[-4.07, -0.14, -2.04], [-0.21, -0.81, -0.32], [-2.0, -0.31, -2.54]]}, {"site": "O4", "mean": -2.11, "tensor": [[-3.54, 0.53, 1.47], [0.18, -0.84, -0.14], [1.6, -0.54, -1.97]]}, {"site": "O5", "mean": -2.4, "tensor": [[-2.19, -1.08, -0.79], [-1.75, -2.78, -1.82], [-1.39, -1.69, -2.23]]}, {"site": "O6", "mean": -2.13, "tensor": [[-0.86, -0.07, 0.07], [0.74, -3.69, 1.47], [-0.75, 1.96, -1.85]]}, {"site": "O7", "mean": -2.24, "tensor": [[-3.51, 0.29, 1.74], [0.35, -0.73, -0.08], [2.09, -0.04, -2.5]]}, {"site": "O8", "mean": -2.27, "tensor": [[-3.08, -0.56, -1.97], [-0.52, -1.34, -0.28], [-1.82, -0.14, -2.41]]}], "infrared_active_frequencies_cm-1": [49, 94, 105, 114, 137, 152, 169, 180, 204, 228, 239, 249, 284, 293, 298, 307, 319, 335, 365, 416, 449, 478, 543, 569, 594, 653, 669, 673, 697, 712, 884, 911, 935], "permittivity_that_each_adds": [0.01, 0.01, 0.01, 0.02, 0.76, 0.11, 0.03, 0.05, 0.27, 0.03, 0.11, 0.56, 0.11, 0.19, 0.35, 0.53, 0.11, 0.06, 0.01, 0.02, 0.03, 0.05, 0.02, 0.02, 0.02, 0.57, 0.82, 0.65, 0.22, 0.22, 0.02, 0.02, 0.01], "other_optical_frequencies_cm-1": [], "highest_polar_longitudinal_frequency_cm-1": 963}, "ground_state": {"method": "r²SCAN", "program": "dft", "energy_above_hull_meV_per_atom": 137, "magnetic_order": "none"}, "notes_on_the_results": {"notes": ["Of the 6.04 that the ions add to the mean permittivity, 0.82 comes from the vibration at 669 cm⁻¹ (kinetic energy 75% O and 25% Ti), 0.76 from that at 137 cm⁻¹ (43% O, 38% Te and 18% Ti) and 0.65 from that at 673 cm⁻¹ (75% O and 24% Ti). The polar vibrations' mean frequency, weighted by what each adds and taken over inverse squares, is 263 cm⁻¹. That leaves out those under 137 cm⁻¹, which together add only 0.05.", "The lowest optical vibration's kinetic energy is 54% O and 37% Ti, and the highest one's 92% O."]}, "run_times": {"this_property": ["r²SCAN DFPT Γ-point phonons, permittivity and Born charges with their ground state (12 atoms, 60 k-points, further k-points of its own for the field's response): 53 s on 16 vCPUs (Intel Xeon)."]}}